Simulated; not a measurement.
{"case": "H as an interstitial at the interface of Y₃Si₅(0001) on Si(111)", "method": "The results below are calculated by density functional theory, and not measured. Each follows the name of its functional. The learned potential PET-MAD relaxed 183 starting structures. From its lowest, the roomiest holes and displacements of the best, r²SCAN in our DFT code (PAW, 500 eV, Gaussian smearing of 0.1 eV) relaxed 28 to 0.02 eV/Å on a shifted 3×2 k-mesh, and gave the listed sites' values on 6×4. The slab has a dipole correction. Its two ends are held, at the distance that PET-MAD's relaxation or else the clean cell gave, unless r²SCAN's stress across it was over 0.3 GPa and so reset that. HSE06, also in our DFT code, ran on the whole cell at r²SCAN's structures. Its value is its difference from r²SCAN on 4×3, added to r²SCAN's. Taking that on 3×2 instead moves the energies and shifts that are given by up to 0.03 eV. Band edges are the bulk crystal's in the same functional, placed in the cell by the potential at its atoms. For the lower density, only each region's lowest site, and any undistorted rival of a distorted one, were relaxed again by r²SCAN in a wider cell, with spin where they had it and values on 3×3. The meshes leave a change of under about 0.03 eV between the densities unresolved. A site has spin only where a moment is given. Nothing has spin–orbit coupling.", "check_against_measurements": "This method failed its check against measurements: r²SCAN missed 14 segregation and partition energies at silicides and germanides by 0.46 eV (root mean square), against 0.28 eV for guessing zero, though nearly all of those rest on one study each and about half weren't at equilibrium. Its shifts at the lowest site missed 22 measured changes in the effective barrier, mostly at unknown densities of dopant, by 0.26 eV, against 0.29 eV for guessing no change, and had the right sign for only 11 of the 15 that were 0.1 eV or more. No measurement tested the segregation energy from the semiconductor's interior, which site is lowest, the barriers themselves, or any value in HSE06 or at the lower density.", "numerical_checks": "In 24 cases at contacts, r²SCAN single points in VASP came within 0.08 eV of our DFT code's for one segregation energy each and any shift, and a finer k-mesh moved those by up to 0.04 eV. A longer search found no lower site for that energy but for a form of Se in Si that only a dense sheet can take. A slab thinner by a fifth moved four dopants' energies at one contact by up to 0.07 eV from the semiconductor's interior and 0.13 eV from the metal's.", "limits": "This is one ordered interface at 0 K, with one dopant atom in each cell. It has no steps, dislocations, vacancies, clusters or second phases, which can dominate a real sample, and nothing tests whether so much of the dopant would dissolve.", "interface": "Calculated figures here are r²SCAN's, unless another method is named. Y₃Si₅ (AlB₂ type with ordered vacancies, space group P-62m, with a = 6.64 and c = 4.16 Å before straining) is laid with its (0001) face on Si(111), and its [−1 0 1 0] direction along the semiconductor's [1 0 −1]. The semiconductor has r²SCAN's own lattice, and the contact is strained to fit it, by +0.4% both along that direction and across it. This orientation was picked because it fits a small cell, and needn't be the one in which a real film grows. The Si ends in a plane of 6 Si. The next plane has 6 Y, and the one over it 10 Si. The bonds from the semiconductor to the contact, up to 1.2 times the sum of the covalent radii, are 24 Si–Y of 3.02 to 3.09 Å. The slab has 29 Å of the semiconductor under 14 Å of the contact. The contact's far face is held on the strained crystal's sites, and is bare. Hydrogen closes every bond of the semiconductor's far face. The learned potential PET-MAD searched over where each crystal ends and how the two lie, with single atoms of Y and Si added or removed, and r²SCAN relaxed 4 of its lowest structures. The lowest of those was taken. Short anneals with that potential then found no lower arrangement of the same atoms. The search may have missed a lower structure, and kept only abrupt ones, so any mixing or further reaction of the two crystals is left out. The structure wasn't compared with a measured one.", "definitions": "The segregation energy is that of the cell with H on the lowest site found at the interface, less that with it on the lowest found in one side's interior, both as an interstitial. It is negative where the dopant prefers the interface, which reaches from about 3.1 Å under the boundary to 4.1 Å over it. The boundary is the height at which Si, below, meets Y₃Si₅. The energies in sites count from that lowest site at the interface. Every cell is neutral and has one dopant, so in an interior too the dopants form a sheet. Its carriers can pass to the other side, 1 to 2 nm away, so that reference isn't a bulk crystal's at a set Fermi level. The shift is the doped cell's barrier for electrons less the clean cell's, from the electrostatic potential at the deep atoms of each side, so that it includes any band bending in the first 1 to 2 nm. The barrier for holes changes by as much the other way. A barrier lies between the Fermi level and a band edge of bulk Si, and is negative where the Fermi level is in that band. H was also tried in place of Si or Y, with DFT only where the potential put that near the lowest. Sites that replace different atoms are compared at the chemical potentials that the crystals Si and Y₃Si₅ set.", "warnings": ["Some of these results are doubtful; see the notes after them."], "dopant_density_in_1e14_per_cm2": 1.3, "segregation_energy_eV": {"from the interior of Si": {"r2SCAN": -2.49, "HSE06": -2.6}, "from the interior of Y₃Si₅": {"r2SCAN": -0.61, "HSE06": -0.64}}, "electron_barrier_shift_eV": {"r2SCAN": -0.01, "HSE06": -0.01}, "lowest_site_at_the_interface": {"relaxed_in": "r2SCAN", "place": "the interface", "sort": "as an interstitial", "height_over_the_boundary_A": 0.8, "neighbours": "3 Y at 2.17 to 2.18 Å"}, "partition_energy_eV": {"inside Y₃Si₅ less inside Si": {"r2SCAN": -1.89, "HSE06": -1.95}}, "barriers_eV": {"r2SCAN": {"clean": {"for electrons": 0.1, "for holes": 0.68}, "doped": {"for electrons": 0.09, "for holes": 0.69}}, "HSE06": {"clean": {"for electrons": 0.19, "for holes": 0.96}, "doped": {"for electrons": 0.18, "for holes": 0.97}}}, "at_a_lower_density_in_r2SCAN": {"dopant_density_in_1e14_per_cm2": 0.65, "segregation_energy_eV": {"from the interior of Si": -2.53, "from the interior of Y₃Si₅": -0.59}, "electron_barrier_shift_eV": 0.0, "neighbours_at_the_interface": "3 Y at 2.17 to 2.18 Å"}, "sites": [{"relaxed_in": "r2SCAN", "place": "the interior of Si", "sort": "as an interstitial", "height_over_the_boundary_A": -15.7, "neighbours": "2 Si at 1.62 Å", "counts_as_the_interface": false, "energy_eV": {"r2SCAN": 2.51}}, {"relaxed_in": "r2SCAN", "place": "the interior of Si", "sort": "as an interstitial", "height_over_the_boundary_A": -14.1, "neighbours": "2 Si at 1.61 Å", "counts_as_the_interface": false, "energy_eV": {"r2SCAN": 2.49, "HSE06": 2.6}}, {"relaxed_in": "r2SCAN", "place": "the interface", "sort": "as an interstitial", "height_over_the_boundary_A": -2.5, "neighbours": "1 Si at 1.60 Å", "counts_as_the_interface": true, "energy_eV": {"r2SCAN": 1.91}, "electron_barrier_shift_eV": {"r2SCAN": 0.21}}, {"relaxed_in": "r2SCAN", "place": "the interface", "sort": "as an interstitial", "height_over_the_boundary_A": 0.3, "neighbours": "1 Si at 1.61 Å and 3 Y at 2.35 to 2.41 Å", "counts_as_the_interface": true, "energy_eV": {"r2SCAN": 1.3}, "electron_barrier_shift_eV": {"r2SCAN": -0.07}}, {"relaxed_in": "r2SCAN", "place": "the interface", "sort": "as an interstitial", "height_over_the_boundary_A": 0.5, "neighbours": "3 Y at 2.19 to 2.20 Å", "counts_as_the_interface": true, "energy_eV": {"r2SCAN": 0.74}, "electron_barrier_shift_eV": {"r2SCAN": 0.02}}, {"relaxed_in": "r2SCAN", "place": "the interface", "sort": "as an interstitial", "height_over_the_boundary_A": 0.8, "neighbours": "3 Y at 2.17 to 2.18 Å", "counts_as_the_interface": true, "energy_eV": {"r2SCAN": 0.0, "HSE06": 0.0}, "electron_barrier_shift_eV": {"r2SCAN": -0.01, "HSE06": -0.01}}, {"relaxed_in": "r2SCAN", "place": "the interior of Y₃Si₅", "sort": "as an interstitial", "height_over_the_boundary_A": 9.3, "neighbours": "3 Y at 2.18 Å", "counts_as_the_interface": false, "energy_eV": {"r2SCAN": 0.61, "HSE06": 0.64}}], "change_in_an_electrons_potential_energy": {"about": "In r²SCAN, with the dopant on that lowest site: the median over the other atoms in slices of 4 Å, against the deep atoms of Si.", "height_over_the_boundary_A": [-30, -27, -22, -17, -14, -10, -6, -2, 2, 6, 11, 15], "eV": [0.0, 0.0, 0.0, 0.0, 0.0, 0.0, 0.01, 0.02, 0.02, 0.01, 0.01, 0.01]}, "structures": {"about": "Cartesian positions in Å, both relaxed in r²SCAN. The doped one has the lowest site at the interface, and began from PET-MAD's relaxed structure. Atoms count from 1.", "cell": [[0.0, 6.6678, 0.0], [-11.5489, 0.0, 0.0], [0.0, 0.0, 60.2262]], "boundary_z": 38.19, "held_atoms": [1, 2, 8, 9, 15, 16, 22, 23, 29, 30, 36, 37, 43, 44, 45, 46, 47, 48, 162, 163, 164, 165, 166, 167, 168, 169, 183, 184, 185, 186, 187, 188, 189, 190], "clean": ["Si -1.926 3.339 7.995", "Si -0.001 4.450 8.755", "Si 0.000 4.450 11.110", "Si -9.624 5.561 11.897", "Si -9.623 5.561 14.254", "Si -7.699 0.004 15.040", "Si -7.698 0.004 17.397", "Si -3.851 0.005 7.995", "Si -1.926 1.116 8.755", "Si -1.925 1.116 11.110", "Si 0.000 2.227 11.897", "Si 0.001 2.227 14.254", "Si -9.623 3.338 15.040", "Si -9.623 3.338 17.397", "Si -9.625 3.339 7.995", "Si -7.700 4.450 8.755", "Si -7.699 4.450 11.110", "Si -5.774 5.561 11.897", "Si -5.774 5.561 14.254", "Si -3.849 0.004 15.040", "Si -3.848 0.004 17.397", "Si -0.001 0.005 7.995", "Si -9.625 1.116 8.755", "Si -9.624 1.116 11.110", "Si -7.699 2.227 11.897", "Si -7.699 2.227 14.254", "Si -5.774 3.338 15.040", "Si -5.773 3.338 17.397", "Si -5.775 3.339 7.995", "Si -3.850 4.450 8.755", "Si -3.850 4.450 11.110", "Si -1.925 5.561 11.897", "Si -1.924 5.561 14.254", "Si 0.001 0.004 15.040", "Si 0.001 0.004 17.397", "Si -7.700 0.005 7.995", "Si -5.776 1.116 8.755", "Si -5.775 1.116 11.110", "Si -3.850 2.227 11.897", "Si -3.849 2.227 14.254", "Si -1.924 3.338 15.040", "Si -1.923 3.338 17.397", "H -1.925 3.338 6.500", "H -3.851 0.006 6.500", "H -9.625 3.338 6.500", "H -0.001 0.005 6.500", "H -5.775 3.339 6.500", "H -7.701 0.005 6.500", "Si -5.773 1.115 18.184", "Si -5.772 1.115 20.541", "Si -3.848 2.226 21.327", "Si -3.847 2.226 23.685", "Si -1.922 3.337 24.471", "Si -1.921 3.337 26.828", "Si 0.004 4.448 27.614", "Si -11.545 4.448 29.972", "Si -9.620 5.558 30.758", "Si -7.698 4.449 18.184", "Si -7.697 4.449 20.541", "Si -5.772 5.560 21.327", "Si -5.772 5.560 23.685", "Si -3.847 0.003 24.471", "Si -3.846 0.003 26.829", "Si -1.921 1.114 27.614", "Si -1.921 1.114 29.972", "Si 0.004 2.225 30.758", "Si -1.923 1.115 18.184", "Si -1.923 1.115 20.541", "Si 0.002 2.226 21.327", "Si 0.003 2.226 23.685", "Si -9.621 3.337 24.471", "Si -9.621 3.337 26.829", "Si -7.696 4.448 27.614", "Si -7.695 4.448 29.972", "Si -5.770 5.558 30.758", "Si -3.848 4.449 18.184", "Si -3.848 4.449 20.541", "Si -1.923 5.560 21.327", "Si -1.922 5.560 23.685", "Si 0.003 0.003 24.471", "Si 0.003 0.003 26.829", "Si -9.621 1.114 27.614", "Si -9.620 1.114 29.972", "Si -7.695 2.225 30.756", "Si -9.623 1.115 18.184", "Si -9.622 1.115 20.541", "Si -7.697 2.226 21.327", "Si -7.697 2.226 23.685", "Si -5.772 3.337 24.471", "Si -5.771 3.337 26.829", "Si -3.846 4.448 27.614", "Si -3.846 4.447 29.972", "Si -1.921 5.559 30.756", "Si 0.001 4.449 18.184", "Si 0.002 4.449 20.541", "Si -9.622 5.560 21.327", "Si -9.621 5.560 23.685", "Si -7.696 0.003 24.471", "Si -7.696 0.003 26.828", "Si -5.771 1.114 27.614", "Si -5.770 1.114 29.972", "Si -3.846 2.225 30.758", "Si -5.770 5.557 33.117", "Si -3.844 6.668 33.892", "Si -3.843 6.671 36.235", "Si -1.920 1.111 37.129", "Si -1.920 5.558 33.113", "Si 0.004 6.668 33.892", "Si -11.545 6.671 36.235", "Si -9.614 1.116 37.134", "Si -3.845 2.224 33.117", "Si -1.920 3.336 33.891", "Si -1.920 3.338 36.233", "Si 0.000 4.450 37.134", "Y -11.506 0.024 39.259", "Y -3.881 0.023 39.259", "Y -1.919 3.292 39.259", "Si -9.343 1.272 41.312", "Si -6.043 1.271 41.312", "Si -1.919 0.796 41.310", "Si -3.844 2.220 41.227", "Si -11.543 2.221 41.227", "Y -11.438 0.060 43.353", "Y -3.948 0.059 43.353", "Y -1.919 3.213 43.356", "Si -11.544 2.224 33.117", "Si -9.618 3.334 33.892", "Si -9.618 3.337 36.235", "Si -7.694 4.445 37.129", "Si -7.695 2.224 33.113", "Si -5.771 3.334 33.892", "Si -5.770 3.337 36.235", "Si -3.839 4.450 37.134", "Si -9.620 5.557 33.117", "Si -7.695 0.002 33.891", "Si -7.694 0.004 36.233", "Si -5.774 1.116 37.134", "Y -5.732 3.357 39.259", "Y -9.656 3.358 39.259", "Y -7.694 6.626 39.259", "Si -3.569 4.605 41.312", "Si -0.269 4.606 41.312", "Si -7.694 4.129 41.310", "Si -9.618 5.555 41.227", "Si -5.769 5.554 41.227", "Y -5.664 3.393 43.353", "Y -9.723 3.394 43.353", "Y -7.693 6.547 43.356", "Si -3.569 4.603 45.432", "Si -0.268 4.604 45.432", "Si -7.693 4.135 45.438", "Si -9.620 5.554 45.422", "Si -5.766 5.553 45.422", "Y -5.667 3.388 47.500", "Y -9.718 3.389 47.500", "Y -7.692 6.550 47.497", "Si -3.565 4.604 49.577", "Si -0.271 4.605 49.577", "Si -7.692 4.119 49.581", "Si -9.618 5.551 49.599", "Si -5.767 5.551 49.599", "Y -5.673 3.384 51.653", "Y -9.710 3.384 51.653", "Y -7.692 6.556 51.653", "Si -3.569 4.599 53.726", "Si -0.265 4.599 53.726", "Si -7.692 4.126 53.726", "Si -9.617 5.553 53.726", "Si -5.767 5.553 53.726", "Si -9.343 1.270 45.432", "Si -6.042 1.269 45.432", "Si -1.918 0.801 45.438", "Si -3.845 2.219 45.422", "Si -11.540 2.220 45.422", "Y -11.441 0.055 47.500", "Y -3.944 0.055 47.500", "Y -1.918 3.217 47.497", "Si -9.339 1.271 49.577", "Si -6.045 1.270 49.577", "Si -1.917 0.785 49.581", "Si -3.843 2.217 49.599", "Si -11.541 2.217 49.599", "Y -11.447 0.050 51.653", "Y -3.936 0.050 51.653", "Y -1.917 3.222 51.653", "Si -9.344 1.265 53.726", "Si -6.040 1.265 53.726", "Si -1.917 0.792 53.726", "Si -3.842 2.219 53.726", "Si -11.541 2.219 53.726"], "doped": ["Si -1.926 3.339 7.951", "Si -0.001 4.450 8.711", "Si 0.000 4.450 11.067", "Si -9.624 5.561 11.854", "Si -9.624 5.561 14.212", "Si -7.699 0.004 14.999", "Si -7.699 0.005 17.357", "Si -3.851 0.005 7.951", "Si -1.926 1.116 8.711", "Si -1.925 1.116 11.067", "Si 0.000 2.227 11.854", "Si 0.000 2.227 14.212", "Si -9.624 3.338 14.999", "Si -9.624 3.338 17.357", "Si -9.625 3.339 7.951", "Si -7.700 4.450 8.711", "Si -7.700 4.450 11.067", "Si -5.775 5.561 11.854", "Si -5.774 5.561 14.212", "Si -3.849 0.004 14.999", "Si -3.849 0.005 17.357", "Si -0.001 0.005 7.951", "Si -9.625 1.116 8.711", "Si -9.625 1.116 11.067", "Si -7.700 2.227 11.854", "Si -7.699 2.227 14.212", "Si -5.774 3.338 14.999", "Si -5.774 3.338 17.357", "Si -5.775 3.339 7.951", "Si -3.850 4.450 8.711", "Si -3.850 4.450 11.067", "Si -1.925 5.561 11.854", "Si -1.925 5.561 14.212", "Si 0.000 0.004 14.999", "Si 0.001 0.005 17.357", "Si -7.700 0.005 7.951", "Si -5.776 1.116 8.711", "Si -5.775 1.116 11.067", "Si -3.850 2.227 11.854", "Si -3.850 2.227 14.212", "Si -1.925 3.338 14.999", "Si -1.924 3.338 17.357", "H -1.925 3.338 6.456", "H -3.851 0.006 6.456", "H -9.625 3.338 6.456", "H -0.001 0.005 6.456", "H -5.775 3.339 6.456", "H -7.701 0.005 6.456", "Si -5.774 1.115 18.144", "Si -5.773 1.115 20.503", "Si -3.848 2.227 21.290", "Si -3.848 2.227 23.649", "Si -1.923 3.338 24.435", "Si -1.922 3.339 26.794", "Si 0.004 4.448 27.581", "Si -11.545 4.449 29.940", "Si -9.621 5.559 30.731", "Si -7.699 4.449 18.144", "Si -7.698 4.449 20.502", "Si -5.773 5.560 21.290", "Si -5.773 5.560 23.648", "Si -3.848 0.003 24.435", "Si -3.847 0.003 26.793", "Si -1.922 1.116 27.579", "Si -1.922 1.116 29.937", "Si 0.003 2.225 30.726", "Si -1.924 1.116 18.144", "Si -1.924 1.116 20.503", "Si 0.001 2.227 21.290", "Si 0.002 2.227 23.649", "Si -9.622 3.337 24.435", "Si -9.621 3.337 26.794", "Si -7.697 4.449 27.582", "Si -7.696 4.449 29.941", "Si -5.771 5.559 30.732", "Si -3.849 4.449 18.144", "Si -3.849 4.449 20.503", "Si -1.924 5.560 21.289", "Si -1.923 5.560 23.647", "Si 0.002 0.003 24.435", "Si 0.002 0.003 26.793", "Si -9.622 1.113 27.580", "Si -9.622 1.113 29.938", "Si -7.696 2.223 30.719", "Si -9.623 1.115 18.144", "Si -9.623 1.116 20.503", "Si -7.698 2.226 21.289", "Si -7.698 2.226 23.648", "Si -5.773 3.337 24.435", "Si -5.773 3.337 26.794", "Si -3.848 4.448 27.581", "Si -3.848 4.448 29.940", "Si -1.922 5.561 30.719", "Si 0.001 4.449 18.144", "Si 0.001 4.449 20.503", "Si -9.623 5.560 21.290", "Si -9.622 5.560 23.648", "Si -7.697 0.004 24.435", "Si -7.697 0.004 26.793", "Si -5.771 1.113 27.580", "Si -5.770 1.113 29.938", "Si -3.847 2.225 30.726", "Si -5.770 5.558 33.094", "Si -3.840 6.669 33.866", "Si -3.838 6.676 36.212", "Si -1.920 1.155 37.103", "Si -1.921 5.563 33.075", "Si -0.001 6.670 33.866", "Si -11.551 6.677 36.211", "Si -9.628 1.107 37.127", "Si -3.845 2.225 33.086", "Si -1.921 3.345 33.857", "Si -1.920 3.357 36.200", "Si 0.027 4.441 37.088", "Y -11.595 -0.028 39.245", "Y -3.791 -0.033 39.246", "Y -1.919 3.392 39.252", "Si -9.293 1.296 41.306", "Si -6.090 1.289 41.306", "Si -1.916 0.869 41.352", "Si -3.878 2.199 41.202", "Si -11.508 2.206 41.202", "Y -11.433 0.061 43.357", "Y -3.951 0.057 43.356", "Y -1.919 3.220 43.354", "Si -11.546 2.225 33.086", "Si -9.615 3.330 33.860", "Si -9.611 3.323 36.203", "Si -7.694 4.439 37.106", "Si -7.695 2.221 33.076", "Si -5.775 3.329 33.861", "Si -5.778 3.321 36.204", "Si -3.867 4.440 37.089", "Si -9.621 5.558 33.094", "Si -7.695 0.004 33.871", "Si -7.695 0.003 36.216", "Si -5.760 1.105 37.127", "Y -5.733 3.360 39.246", "Y -9.656 3.364 39.245", "Y -7.694 6.621 39.231", "Si -3.652 4.559 41.344", "Si -0.188 4.567 41.344", "Si -7.696 4.116 41.296", "Si -9.593 5.578 41.216", "Si -5.795 5.573 41.216", "Y -5.674 3.389 43.354", "Y -9.714 3.393 43.355", "Y -7.693 6.544 43.366", "Si -3.582 4.598 45.427", "Si -0.256 4.603 45.427", "Si -7.694 4.137 45.441", "Si -9.616 5.557 45.423", "Si -5.769 5.553 45.423", "Y -5.665 3.387 47.496", "Y -9.720 3.389 47.496", "Y -7.692 6.550 47.495", "Si -3.563 4.604 49.575", "Si -0.273 4.606 49.575", "Si -7.692 4.120 49.581", "Si -9.619 5.552 49.598", "Si -5.765 5.551 49.598", "Y -5.673 3.384 51.653", "Y -9.710 3.384 51.653", "Y -7.692 6.556 51.653", "Si -3.569 4.599 53.726", "Si -0.265 4.599 53.726", "Si -7.692 4.126 53.726", "Si -9.617 5.553 53.726", "Si -5.767 5.553 53.726", "Si -9.340 1.268 45.432", "Si -6.044 1.263 45.432", "Si -1.917 0.800 45.436", "Si -3.846 2.215 45.412", "Si -11.539 2.219 45.412", "Y -11.440 0.057 47.497", "Y -3.943 0.054 47.497", "Y -1.918 3.217 47.488", "Si -9.339 1.271 49.576", "Si -6.044 1.270 49.576", "Si -1.917 0.781 49.579", "Si -3.842 2.217 49.596", "Si -11.541 2.218 49.596", "Y -11.447 0.050 51.653", "Y -3.936 0.050 51.653", "Y -1.917 3.222 51.653", "Si -9.344 1.265 53.726", "Si -6.040 1.265 53.726", "Si -1.917 0.792 53.726", "Si -3.842 2.219 53.726", "Si -11.541 2.219 53.726", "H -1.918 -1.111 39.010"]}, "notes_on_the_results": {"warnings": ["On some of the other sites r²SCAN's Fermi level reaches a band edge, which limits their shifts."]}, "run_times": ["r²SCAN relaxation in our DFT code, 29 runs (190 to 191 atoms): 140 to 834 s each on 16 vCPUs (AMD EPYC).", "search of the dopant's sites with the learned potential PET-MAD (190 atoms): 518 s on 16 vCPUs (AMD EPYC).", "r²SCAN single point in our DFT code, 19 runs (2 to 191 atoms): 3 to 522 s each on 16 vCPUs (AMD EPYC).", "run in our DFT code that needed a larger machine (191 atoms): 979 s on 32 vCPUs (AMD EPYC).", "r²SCAN single point in our DFT code (191 atoms): 1,643 s on 60 vCPUs (Intel Xeon).", "HSE06 single point in our DFT code, 4 runs (190 to 191 atoms): 202 to 471 s each on 60 vCPUs (AMD EPYC, Intel Xeon).", "HSE06 single point in our DFT code, 4 runs (190 to 191 atoms): 197 to 217 s each on 32 vCPUs (AMD EPYC).", "r²SCAN relaxation in our DFT code, 4 runs (380 to 381 atoms): 235 to 342 s each on 32 vCPUs (AMD EPYC).", "r²SCAN single point in our DFT code, 4 runs (380 to 381 atoms): 298 to 541 s each on 32 vCPUs (AMD EPYC).", "r²SCAN band edges of a bulk crystal in our DFT code, 2 runs (2 atoms): 5 s each on 16 vCPUs (AMD EPYC).", "HSE06 band edges of a bulk crystal in our DFT code (2 atoms): 7 s on 16 vCPUs (AMD EPYC)."]}